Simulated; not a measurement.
{"formula": "TiCuAl", "space_group": "Cmcm", "property": "electric field gradients and quadrupole couplings", "method": {"name": "r²SCAN", "program": "dft", "known_error": "In our tests on 74 crystals, none a known magnet or with a U, 83 quadrupole couplings lay typically 10% from the measured ones, but small ones can be far off, and in four salts with nearly degenerate d orbitals Fe's Mössbauer splittings were mostly 1.6 to 3 times too large."}, "notes": ["The gradients are for atoms at rest. Vzz is the tensor's principal value of largest size. A coupling is the size of eQVzz/h, for the isotope's tabulated quadrupole moment Q (Stone, IAEA, INDC(NDS)-0833, 2021).", "The gradients are those of the magnetic state, whose order, uneven filling of the orbitals or slight distortion can give a site a gradient or an asymmetry that the structure's symmetry forbids. Where it makes a site's atoms differ, the largest is given. An NQR line leaves out the hyperfine field of that order, which would split it."], "caution": "Some of these results are doubtful; see the notes after them.", "values": {"sites": {"Ti": {"Vzz_1e21_V_per_m2": 1.29, "asymmetry": 0.47, "isotope": "49Ti", "quadrupole_coupling_size_MHz": 7.73, "highest_NQR_line_MHz": 1.62}, "Cu": {"Vzz_1e21_V_per_m2": -0.31, "asymmetry": 0.57, "Vzz_axis": "along c", "isotope": "63Cu", "quadrupole_coupling_size_MHz": 1.64, "highest_NQR_line_MHz": 0.865}, "Al": {"Vzz_1e21_V_per_m2": -1.89, "asymmetry": 0.51, "isotope": "27Al", "quadrupole_coupling_size_MHz": 6.7, "highest_NQR_line_MHz": 1.92}}}, "structure": {"cell": {"a": 4.073, "b": 10.362, "c": 4.071}, "sites": [["Ti", "4c", 0, 0.0944, 0.25], ["Cu", "4c", 0, 0.7542, 0.25], ["Al", "4c", 0, 0.404, 0.25]], "relaxed_in": "r²SCAN", "starting_structure": "a calculated one from the Alexandria database"}, "ground_state": {"method": "r²SCAN", "program": "dft", "energy_above_hull_meV_per_atom": 48, "magnetic_order": "ferromagnetic", "kind_of_order_is_decided_in_this_method": false}, "notes_on_the_results": {"notes": ["By Löwdin's projections, Cu's d orbitals hold 9.68 electrons, and dxy + dx²−y² − (dxz + dyz)/2 − dz² is −0.01, with z along the axis of Vzz. These counts move charge from anions to cations, so they compare only between sites with like neighbours, and to about 0.03 electron. A positive imbalance makes Vzz more positive, but uneven p orbitals, which aren't counted, often outweigh it.", "At Ti and Al, a coarser mesh of k-points may change the gradient by up to a quarter, or by 0.04 × 10²¹ V/m² where it is small.", "The remaining notes are on the crystal's structure and ground state.", "The crystal lies 48 meV per atom above another structure of this formula, one from our own calculations in space group Cmcm too but with its atoms arranged differently.", "The magnetic order is undecided, since the lowest states are too close to rank with confidence. DFT often gives a metal weak moments that the real one lacks, so this one's may not be real."]}, "run_times": {"this_property": ["r²SCAN single point with electric field gradients, 2 runs (6 atoms, spin-polarised): 34 s (2,160 k-points) and 50 s (4,500 k-points) on 16 vCPUs (AMD EPYC).", "r²SCAN single point (6 atoms, 1,080 k-points, spin-polarised): 54 s on 4 vCPUs (AMD EPYC).", "Together these used 26 vCPU-minutes."]}}